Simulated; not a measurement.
{"formula": "Ca4CoO6", "space_group": "R-3c", "property": "magnetic ground state among collinear orders", "method": {"name": "r²SCAN+U (U = 2.3 eV on Co)", "program": "dft", "known_error": "On oxides and halides with a U in our tests, it told rightly whether a magnet has a net moment or is an antiferromagnet in 158 of 184, missed measured ordered moments by 0.3 μB on average, and gave an order to 10 of 11 that really have none. Its competing phases and elements may have used one too. Put on one zero, their energies agreed within 0.13 meV per atom in nine of ten, but about one magnetic run in fifty ended in another state."}, "notes": ["The moments are spins alone, and a site's is that within a sphere whose radius is about 0.4 of its atom's shortest bond.", "In our tests on oxides, the gap in r²SCAN with a U missed measured ones by 0.5 eV on average, and was about as often too wide as too narrow."], "caution": "Some of these results are doubtful; see the notes after them.", "structure": {"cell": {"a": 9.114, "c": 11.065}, "sites": [["Ca", "6a", 0, 0, 0.25], ["Ca", "18e", 0.369, 0, 0.25], ["Co", "6b", 0, 0, 0], ["O", "36f", 0.0293, 0.1846, 0.4003]], "relaxed_in": "r²SCAN+U (U = 2.3 eV on Co)", "starting_structure": "a calculated one from the Alexandria database"}, "values": {"magnetic_order": "antiferromagnetic", "kind_of_order_is_decided_in_this_method": true, "net_moment_μB_per_formula_unit": 0.0, "site_moments_μB": {"Co": [1.06, -1.06], "O": [0.02, -0.02]}, "list_of_orders": [{"order": "the ground state's order (spins opposed in all of the Co–Co pairs at 5.53 Å, all at 5.58 Å and none at 6.43 Å)", "energy_meV_per_magnetic_atom": -0.8}, {"order": "spins opposed in all of the Co–Co pairs at 5.53 Å, 1/3 at 5.58 Å and 2/3 at 6.43 Å", "energy_meV_per_magnetic_atom": -0.5}, {"order": "spins opposed in half of the Co–Co pairs at 5.53 Å, half at 5.58 Å and all at 6.43 Å", "energy_meV_per_magnetic_atom": -0.5}, {"order": "spins opposed in half of the Co–Co pairs at 5.53 Å, half at 5.58 Å and 1/3 at 6.43 Å", "energy_meV_per_magnetic_atom": -0.3}, {"order": "parallel spins", "energy_meV_per_magnetic_atom": 0}]}, "ground_state": {"method": "r²SCAN+U", "program": "dft", "energy_above_hull_meV_per_atom": 20}, "notes_on_the_results": {"notes": ["By their coarse meshes of k-points, the list's energies can be several meV off.", "The lowest orders that were compared lie within 1 meV per magnetic atom of each other, so in this method the crystal would order only below about 10 K, if at all, unless other pairs of spins couple more strongly.", "Spins are opposed in all of the Co–Co pairs at 5.53 Å and in all at 5.58 Å. The spins form alternating (101) layers, 3.2 Å apart.", "This is the lowest state found from 12 collinear starts. The list's distances and energies, per Co, are from rougher runs with fewer k-points, on the structure relaxed from parallel spins. With the full k-points, and relaxed only where that promised a gain, this state lies 0.8 meV per Co below parallel spins. Relaxing this order promised next to no gain, so its structure is the one to which the parallel start relaxed. The list leaves out further states, from −0.2 up.", "The electrons with a U may settle in several states, and this is the lowest that a search found in this cell. The orbitals with a U have less symmetry than the starting structure, and the atoms were free to follow. A run that starts from free atoms' orbitals, with high parallel spins, ends instead in another insulating state with moments of 3.2 μB. That lies 126 meV per atom above the lowest state that a search of the orbitals finds, with both on a starting guess that a learned potential had relaxed and DFT hadn't."]}}